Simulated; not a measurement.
{"reaction": "[Sr(OEt)2]2 → 2 Sr(OEt)2", "what": "Splitting the dimer of diethoxostrontium, in the gas", "ligands": {"OEt": "ethoxo"}, "about": "Each species is calculated as one uncharged molecule in vacuum, in its lowest form found, whatever its form in a real solid, liquid or vapour. Molecules are chosen to fill series, and some have never been made.", "series": ["Splitting the dimer of M(OEt)2, in the gas", "Splitting the dimer of SrZ2, in the gas"], "method": {"program": "The DFT code, in Gaussian basis sets, with all electrons and scalar relativity (X2C).", "structures": "Shapes, conformers and spins were searched with the learned potential OrbMol-v2. The lowest few of each spin were then relaxed in PBE0-D3(BJ), which also gave the harmonic vibrations. That used x2c-TZVPPall on C and H, and the energies' basis on other atoms.", "energies": "Single points on those structures, each with a search for lower electronic states, in x2c-TZVPPall (quadruple zeta from K on) with added diffuse functions, and with no counterpoise correction. Open shells are unrestricted, and so is a singlet where that lowers it. Each species has the spin that is lowest in ωB97M-V, which is the main method. ωB97M(2) is a double hybrid.", "CCSD(T)": "On restricted Hartree–Fock orbitals, in x2c-TZVPPall, plus MP2's change on going to x2c-QZVPPall with added diffuse functions. Hf to Hg instead have cc-pwCVTZ-PP and cc-pwCVQZ-PP, with core potentials. The valence is correlated, with any shells just under it, and the rest is frozen. It isn't extrapolated to a complete basis.", "thermal_terms": "An ideal gas at 1 bar, of rigid rotors with PBE0-D3(BJ)'s unscaled harmonic vibrations. The entropy of modes under about 100 cm⁻¹ is damped by Grimme's formula. Only one conformer counts, so entropies and free energies of floppy molecules are rough. All the methods share these terms, and the spin–orbit shift.", "charges_and_bond_orders": "Intrinsic charges and spin populations come from the DFT code's own form of intrinsic atomic orbitals, and bond orders are Wiberg–Mayer indices in similar orbitals.", "spin_orbit_coupling": "Its shift is that of self-consistent two-component PBE0, in a triple-zeta basis with spin–orbit core potentials on heavy atoms. A light degenerate radical has its first-order lowering instead, and a free F, Cl or Br atom has its hydride's shift plus that lowering (an atom's from the DFT code's built-in PBE atom)."}, "check_against_measurements": "This reaction counts as unchecked, as the check had too few cases like it. On 20 measured enthalpies of splitting dimers (halides of Li, Na, K, Al, Ga, In, Sn and Fe, and Al2Me6), ωB97M-V is off by a mean of 5 kJ/mol (3.1%), and passes the marks that were set beforehand.", "check_of_the_search": "Of 139 random reactions that were searched again, with 2.5 times the effort and other random starts, 0 of 263 species and 2 of 32 saddles came out over 4 kJ/mol lower. The largest fall in a barrier was 41 kJ/mol (13%). The reaction enthalpies moved by a mean of 0.1 kJ/mol (0.04%). That leaves out 1 whose repeat hadn't ended.", "products_less_reactants": {"enthalpy_at_298_K_kJ_per_mol": {"ωB97M-V": 244.0, "PBE0-D3(BJ)": 234.7, "r²SCAN-D4": 239.0, "ωB97M(2)": 247.2, "CCSD(T)": 264.2}, "agreement": "The 5 values agree on its sign. They span 30 kJ/mol, or 12% of ωB97M-V's.", "its_parts_kJ_per_mol": {"ωB97M-V electronic energy": 248.1, "spin–orbit shift": 0.0, "PBE0-D3(BJ) zero-point energy": -1.9, "heating to 298 K": -2.1}, "PBE0-D3(BJ)_entropy_at_298_K_J_per_mol_K": 196, "ωB97M-V_Gibbs_energy_at_1_bar_kJ_per_mol": {"298 K": 186, "500 K": 143, "700 K": 100}, "D3(BJ)_dispersion's_part_of_PBE0's_value_kJ_per_mol": 27.8}, "ceilings_on_the_rate": {"method": "A rough ceiling, as no path was searched: the equilibrium constant, times the rate at which the two products would rejoin if every collision of hard spheres 5 Å across did so, and at most kT/h. A barrier to rejoining, a change of spin or the need to line up makes the real rate lower, perhaps by powers of ten. It's the forward rate alone, in the high-pressure limit, so a small molecule at a reactor's pressure can be far slower, and a surface far faster. The rates aren't checked against measurements, and an error of 10 kJ/mol changes one 8-fold at 300 °C. The methods share their entropies, whose error can be tenfold too, and isn't in the spread.", "200 °C": {"log10_of_the_rate_per_s": {"ωB97M-V": -7.1, "PBE0-D3(BJ)": -6.1, "r²SCAN-D4": -6.5, "ωB97M(2)": -7.4, "CCSD(T)": -9.3}, "spread_across_methods_in_powers_of_ten": 3.3, "in_ωB97M-V": {"set_by": "the products' parting", "ΔH_kJ_per_mol": 241, "log10_of_the_prefactor_of_exp(−ΔH/RT)_per_s": 19.5}}, "300 °C": {"log10_of_the_rate_per_s": {"ωB97M-V": -2.3, "PBE0-D3(BJ)": -1.5, "r²SCAN-D4": -1.9, "ωB97M(2)": -2.6, "CCSD(T)": -4.2}, "spread_across_methods_in_powers_of_ten": 2.7, "in_ωB97M-V": {"set_by": "the products' parting", "ΔH_kJ_per_mol": 239, "log10_of_the_prefactor_of_exp(−ΔH/RT)_per_s": 19.5}}, "400 °C": {"log10_of_the_rate_per_s": {"ωB97M-V": 1.0, "PBE0-D3(BJ)": 1.7, "r²SCAN-D4": 1.4, "ωB97M(2)": 0.8, "CCSD(T)": -0.6}, "spread_across_methods_in_powers_of_ten": 2.3, "in_ωB97M-V": {"set_by": "the products' parting", "ΔH_kJ_per_mol": 238, "log10_of_the_prefactor_of_exp(−ΔH/RT)_per_s": 19.4}}}, "species": [{"species": "[Sr(OEt)2]2", "name": "diethoxostrontium dimer", "formula": "C8H20O4Sr2", "spin": "singlet", "starts_relaxed": {"by the learned potential": 96, "by DFT, until clearly higher": 4}, "in_PBE0-D3(BJ)": {"bonds_to_the_centre": [{"ligand": "OEt", "count": 1, "binds": "bridging", "distances_Å": {"Sr–O": [2.253, 2.522]}, "sum_of_those_bonds'_orders": 0.36, "ligand's_intrinsic_charge_e": -0.91}, {"ligand": "OEt", "count": 1, "distances_Å": {"Sr–O": 2.178}, "bond_order": 0.3, "relaxed_force_constant_N_per_m": 182, "ligand's_intrinsic_charge_e": -0.94}, {"ligand": "OEt", "count": 2, "binds": "bridging", "distances_Å": {"Sr–O": [2.258, 2.544]}, "sum_of_those_bonds'_orders": 0.35, "ligand's_intrinsic_charge_e": -0.91}], "angles_degrees": {"O–Sr–O": [75, 133, 136, 137]}, "distance_between_the_centres_Å": 3.189, "bond_order_between_the_centres": 0.0, "centre's_charge_e": {"intrinsic": 1.83, "Bader": 1.64}, "dipole_moment_D": 9.5, "highest_filled_level_eV": -5.5, "orbital_gap_eV": 4.17, "zero_point_energy_kJ_per_mol": 724.2, "entropy_at_298_K_J_per_mol_K": 704, "strongest_harmonic_infrared_bands_[cm⁻¹,km/mol]": [[1174, 798], [1213, 390], [2907, 300], [2931, 490], [2951, 233]], "atoms_Å": "Sr 0.000 0.000 0.000; C 2.872 1.464 -0.978; C 2.111 1.474 -2.294; O 0.920 0.768 -2.220; H 3.118 0.440 -0.680; H 3.809 2.020 -1.053; H 2.288 1.923 -0.173; H 1.928 2.522 -2.582; H 2.771 1.059 -3.074; C 2.100 -0.361 3.747; C 0.979 0.593 3.358; O 0.564 0.413 2.063; H 2.962 -0.217 3.091; H 2.423 -0.205 4.781; H 1.767 -1.398 3.643; H 0.145 0.451 4.071; H 1.335 1.626 3.527; Sr -0.747 -0.493 -3.061; C -0.275 -3.291 0.537; C -0.140 -3.307 -0.978; O -0.154 -2.033 -1.521; H -1.215 -2.817 0.837; H -0.271 -4.301 0.953; H 0.553 -2.748 1.008; H -0.957 -3.927 -1.386; H 0.794 -3.834 -1.237; C -3.243 0.700 0.617; C -3.234 0.843 -0.897; O -2.036 0.429 -1.457; H -3.082 -0.343 0.908; H -2.463 1.312 1.083; H -4.197 1.017 1.045; H -3.443 1.896 -1.147; H -4.084 0.265 -1.300"}}, {"species": "Sr(OEt)2", "name": "diethoxostrontium", "formula": "C4H10O2Sr", "spin": "singlet", "starts_relaxed": {"by the learned potential": 32, "by DFT, until clearly higher": 3}, "in_PBE0-D3(BJ)": {"bonds_to_the_centre": [{"ligand": "OEt", "count": 2, "distances_Å": {"Sr–O": 2.152}, "bond_order": 0.33, "relaxed_force_constant_N_per_m": 199, "ligand's_intrinsic_charge_e": -0.96}], "angles_degrees": {"O–Sr–O": [139]}, "centre's_charge_e": {"intrinsic": 1.92, "Bader": 1.64}, "dipole_moment_D": 4.34, "highest_filled_level_eV": -6.19, "orbital_gap_eV": 4.85, "zero_point_energy_kJ_per_mol": 361.1, "entropy_at_298_K_J_per_mol_K": 450, "strongest_harmonic_infrared_bands_[cm⁻¹,km/mol]": [[358, 146], [1193, 568], [2929, 343], [2943, 148], [3106, 199]], "atoms_Å": "Sr 0.000 0.000 0.000; C 3.137 -2.515 1.365; C 2.284 -2.676 0.118; O 1.301 -1.714 0.025; H 2.515 -2.583 2.262; H 3.628 -1.539 1.367; H 3.910 -3.288 1.425; H 1.844 -3.688 0.125; H 2.948 -2.647 -0.763; C 1.365 3.663 1.638; C 0.432 3.463 0.455; O 0.139 2.134 0.235; H 2.308 3.137 1.471; H 1.587 4.722 1.798; H 0.912 3.266 2.550; H 0.899 3.917 -0.436; H -0.489 4.044 0.636"}}], "notes_on_the_results": {"remarks": ["The dimer is bridged by 3 OEt."]}, "run_times": ["search over shapes, conformers and spins, with the learned potential OrbMol-v2, 2 runs (17 to 34 atoms): 70 to 673 s each on 4 vCPUs (AMD EPYC).", "PBE0-D3(BJ) relaxations and vibrations, in the DFT code (34 atoms): 1,106 s on 16 vCPUs (AMD EPYC).", "single points in four functionals, with PBE0's charges and bond orders, in the DFT code (34 atoms): 435 s on 16 vCPUs (AMD EPYC).", "PBE0-D3(BJ) relaxations and vibrations, in the DFT code (17 atoms): 274 s on 8 vCPUs (AMD EPYC).", "single points in four functionals, with PBE0's charges and bond orders, in the DFT code (17 atoms): 122 s on 8 vCPUs (AMD EPYC).", "PBE0 single points without and with spin–orbit coupling, in the DFT code (34 atoms): 41 s on 16 vCPUs (AMD EPYC).", "CCSD(T) in a triple-zeta basis, and MP2 in a quadruple-zeta one, in the DFT code (34 atoms): 137 s on one H200.", "PBE0 single points without and with spin–orbit coupling, in the DFT code (17 atoms): 14 s on 4 vCPUs (AMD EPYC).", "CCSD(T) in a triple-zeta basis, and MP2 in a quadruple-zeta one, in the DFT code (17 atoms): 527 s on 16 vCPUs (AMD EPYC)."]}